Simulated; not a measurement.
{"formula": "Y8SiP3Te4", "space_group": "R-3m", "property": "orbital make-up of the electronic states", "method": {"name": "r²SCAN+rVV10, with Löwdin's projections of the states", "program": "our DFT code", "known_error": "In our tests on 61 crystals, our DFT code and VASP agreed within 0.05 eV on a centre and 1 point on a share nine times in ten, but another choice of orbitals often changes a share by 10 to 60% of itself, and typically moves a centre by 0.1 eV, or by 0.3 for an early metal's d and 0.7 for a metal's p."}, "notes": ["Our DFT code projects the states on free atoms' orbitals, made orthogonal by Löwdin's method, and our own script averages over energy, so counts and shares are approximate.", "A shell's centre is the mean energy of the middle 80% of its filled states, over all its element's atoms, and its marks are the means around their 10% and 90% points. Its count includes its share of the bonds, so a formally empty shell has one too.", "Energies are from the Fermi level, and states are counted down to −17 eV. A shell may have gaps between its marks, so its centre is a mean and needn't be a level. Weight in a distant band can pull a mark far out, and the centre too.", "Densities of states are of both spins, and are converged to about 5%, except beside narrow peaks and in dips. Those at the Fermi level are averaged over about 0.1 eV, so beside a steep edge they take in its tail.", "The rest of the states lies in shells that aren't named, such as most elements' outer s, or in no orbital, as between the atoms. Most metals' empty p shells aren't projected on, so their neighbours' counts and shares take in part of that weight.", "The d shell of Y is wide enough to take in part of the neighbours' states, so its weight in the filled states and at the Fermi level can be too high.", "These states are calculated without spin–orbit coupling, which would split Te 5p."], "structure": {"cell": {"a": 8.27, "c": 21.093}, "sites": [["Y", "6c", 0, 0, 0.2627], ["Y", "18h", 0.1665, 0.8335, 0.5952], ["Si", "3a", 0, 0, 0], ["P", "9e", 0.5, 0, 0], ["Te", "3b", 0, 0, 0.5], ["Te", "9d", 0.5, 0, 0.5]], "relaxed_in": "r²SCAN+rVV10", "starting_structure": "a calculated one from the Alexandria database"}, "values": {"filled_shells": {"Y 4d": {"electrons_per_atom": 2.1, "centre_eV": null, "lower_mark_eV": null, "upper_mark_eV": -0.6}, "Si 3p": {"electrons_per_atom": 3.3, "centre_eV": -1.94, "lower_mark_eV": -3.6, "upper_mark_eV": -1.4}, "P 3p": {"electrons_per_atom": 4.0, "centre_eV": -3.29, "lower_mark_eV": -4.5, "upper_mark_eV": -2.5}, "Te 5s": {"electrons_per_atom": 1.6, "centre_eV": -12.3, "lower_mark_eV": -12.7, "upper_mark_eV": -11.7}, "Te 5p": {"electrons_per_atom": 4.6, "centre_eV": -3.91, "lower_mark_eV": -5.2, "upper_mark_eV": -2.5}}, "states_at_the_fermi_level_per_eV_per_atom": 0.34, "mean_states_per_eV_per_atom_in_ranges_from_the_fermi_level": {"−1.5 to 0 eV": 0.16, "−0.3 to 0 eV": 0.3, "0 to 0.3 eV": 0.37, "0 to 1.5 eV": 0.45}, "shares_at_the_fermi_level_percent": {"Y 4d": 83, "Te 5p": 6, "P 3p": 3, "Si 3p": 2, "the rest": 6}, "states_at_the_fermi_level_per_eV_per_atom_of_its_element": {"Y 4d": 0.56, "Si 3p": 0.1, "P 3p": 0.058, "Te 5s": 0.003, "Te 5p": 0.08}}, "ground_state": {"method": "r²SCAN+rVV10", "program": "our DFT code", "energy_above_hull_meV_per_atom": 7, "magnetic_order": "none"}, "notes_on_the_results": {"notes": ["Part of Y 4d lies far down, among the s bands, which pull its lower mark down to −8.8 eV, and can pull its centre too, which comes out at −3.29 eV, so neither is given as a value.", "Within 1.5 eV of the Fermi level the density of states, per eV and atom and averaged over about 0.1 eV, is highest (0.65) at the upper end of that range. Within 1.5 eV of the Fermi level it is lowest (0.040) at −1.05 eV."]}, "run_times": {"this_property": ["Our DFT code, r²SCAN+rVV10 single point with density of states (16 atoms, 6×6×6 k-mesh, 10×10×10 k-mesh for the density of states): 51 s on 16 vCPUs (AMD EPYC)."]}}